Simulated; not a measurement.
{"formula": "Fr2OsBrClF4", "space_group": "Fmm2", "property": "magnetic ordering temperature, exchange couplings and magnons", "method": {"name": "r²SCAN fit to collinear orders' energies, with a classical Monte Carlo", "program": "The DFT code and UppASD 6.0.2", "known_error": "On insulators in our tests, it came within a quarter of the measured ordering temperature for 8 of 17, and was mostly too high."}, "notes": ["The couplings are from the energies of collinear orders, with the relaxed crystal held. 12 runs were made, in cells of up to 36 atoms. The k-meshes have 24 to 48 points.", "The magnons are from linear spin-wave theory without anisotropy.", "The Curie–Weiss temperature is much rougher than an ordering temperature, and can have the wrong sign where couplings compete.", "A coupling's neighbours are the number of such pairs that an atom of its first site has, on average.", "With the same couplings, quantum spins S would have mean-field and Curie–Weiss temperatures (S + 1)/S times as large as these classical ones.", "The values leave out spin–orbit coupling.", "The remaining notes are on the crystal's structure and ground state.", "Nearly all the compounds of Fr from which the hull is built are copies of like elements' compounds, so a missing competing phase is likelier than usual.", "The magnetic orders were compared without spin–orbit coupling, which is strong on Os, and can change which is lowest.", "r²SCAN can choose the wrong magnetic order, or give one to a crystal that really has none."], "caution": "The crystal's structure or ground state is in some doubt; see the notes after the results.", "values": {"neel_temperature_K": 3.3, "mean_field_temperature_K": 5.4, "curie_weiss_temperature_K": -6.8, "model_keeps_the_order": true, "magnon_bandwidth_meV": 1.5, "fastest_magnon_speed_km_per_s": 1.1, "slowest_magnon_speed_km_per_s": 0.31, "mean_spins_with_what_they_induce_μB": {"Os": 2.0}, "chief_couplings": [{"pair": "Os–Os", "distance_Å": 6.57, "neighbours": 4, "spins": "opposed", "J_meV": -0.36}, {"pair": "Os–Os", "distance_Å": 6.87, "neighbours": 4, "spins": "opposed", "J_meV": -0.04}, {"pair": "Os–Os", "distance_Å": 7.3, "neighbours": 4, "spins": "parallel", "J_meV": -0.01}, {"pair": "Os–Os", "distance_Å": 8.61, "neighbours": 2, "spins": "parallel", "J_meV": -0.06}]}, "structure": {"cell": {"a": 9.924, "b": 10.704, "c": 8.615}, "sites": [["Fr", "8b", 0.25, 0.25, 0], ["Os", "4a", 0, 0, 0.2403], ["Br", "4a", 0, 0, 0.9504], ["Cl", "4a", 0, 0, 0.513], ["F", "8c", 0, 0.1854, 0.2418], ["F", "8d", 0.1929, 0, 0.2407]], "relaxed_in": "r²SCAN", "starting_structure": "a guess, made by putting other elements into another crystal's structure, with its cell estimated from like compounds, by learned potentials and a fit to DFT's volumes"}, "ground_state": {"method": "r²SCAN", "program": "dft", "energy_above_hull_meV_per_atom": 19, "magnetic_order": "antiferromagnetic"}, "notes_on_the_results": {"notes": ["They are fitted to E = −Σ J e·e over pairs of unit vectors, so a positive J favours parallel spins. There are 4 couplings, out to 8.6 Å, which take in those of longer bonds. The fit misses the energies by 0.00 meV per spin, where those energies span 1.6 meV per spin.", "All of one atom's couplings add up to: Os +1.40 meV. In such a sum each counts as positive where it favours this order. In the model, parallel spins lie 1.6 meV per spin above this order, with the structure held.", "In the model this order is stable against every small turn, so no spiral, canting or other order lies lower.", "The remaining notes are on the crystal's structure and ground state.", "The crystal's relaxation began in space group I4mm with 9 atoms in the primitive cell, and didn't keep that symmetry.", "Without a U, the gap in r²SCAN of a compound with moments on an open d shell can be several times too narrow.", "By the formula's charges, its Os has four 5d electrons, and in an octahedron spin–orbit coupling usually leaves such an ion with no moment (J = 0). So the real crystal may well have no moments on Os, and no order of them. In our tests K₂OsBr₆ and Ba₂YIrO₆ kept their moments even with the coupling, though both are really non-magnetic (Warzanowski et al., doi:10.1103/PhysRevB.108.125120, 2023; and Hammerath et al., arXiv:1707.06027, 2017)."]}, "run_times": {"this_property": ["r²SCAN single point, 2 runs (18 atoms, 48 k-points, spin-polarised): 2.6 to 4.5 min each on 4 vCPUs (Intel Xeon).", "r²SCAN single point, 10 runs (36 atoms, spin-polarised): from 83 s to 3.5 min (both of those: 32 k-points) on 16 vCPUs (Intel Xeon), summing to 23 min.", "UppASD, classical Heisenberg Monte Carlo temperature scan with the model's ground state and spin waves (2 spins and 14 couplings per cell, supercells of some thousands of spins): 17 s on 16 vCPUs (Intel Xeon).", "Together these used 6.6 vCPU-hours."]}}